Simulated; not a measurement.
{"formula": "C10H12CuN8O", "space_group": "P-1", "property": "relaxed structure and formation energy", "method": {"name": "r²SCAN+rVV10", "program": "dft", "known_error": "On molecular and organic crystals with hydrogen in our tests, none with a Hubbard U, it put 14 formation energies 0.1 eV per atom below their measured enthalpies, and made volumes 5% too small, on average. Its competing phases and elements may have used any of our builds. Put on one zero, their energies agreed within 0.13 meV per atom in nine of ten, but about one magnetic run in fifty ended in another state."}, "notes": ["The hull is built from a list of measured and predicted phases of these elements, in the same method. Most of those were relaxed by a learned potential and then loosely by DFT, which in a few left the potential's cell as it was.", "In our tests the cohesive energies of 22 transition metals missed by 0.4 eV per atom on average, and a compound carries its elements' errors in proportion.", "The formation energy leaves out zero-point energy, which matters with so much hydrogen.", "The cohesive energy is relative to free atoms, and not to free molecules.", "An organic compound can lie far above the hull and still keep, since its bonds change only over high barriers.", "The groups are judged by their atoms' distances, and leave out bonds to metals.", "A label such as C1 counts that element's sites, in the structure's order.", "The formation energy is relative to fcc Cu, graphite, O₂ molecules, N₂ molecules and H₂ molecules.", "Our list of phases has no other structure of this formula, so none was compared.", "r²SCAN makes azides too stable beside N₂. In our tests without dispersion, 11 metal azides all came out below their measured formation enthalpies (Gray and Waddington, 1956, Proc. R. Soc. Lond. A 235, 106), by 0.5 to 1.1 eV for each N₃ group. So an azide can seem stable though the real one would release energy by giving off N₂.", "r²SCAN binds monovalent Cu in oxides too weakly against divalent Cu and the metal, by about 0.1 eV for each Cu atom in our test against measurement. So it makes Cu₂O unstable against CuO and Cu, though the real one is stable.", "Without a U, the gap in r²SCAN+rVV10 of a compound with moments on an open d shell can be several times too narrow.", "r²SCAN+rVV10 can choose the wrong magnetic order, or give one to a crystal that really has none."], "caution": "Some of these results are doubtful; see the notes after them.", "values": {"formation_energy_eV_per_atom": 0.02, "energy_above_hull_meV_per_atom": 299, "cohesive_energy_eV_per_atom": 4.68, "band_gap_eV": 1.46, "gap_is_direct": true, "least_direct_gap_eV": 1.46, "density_g_per_cm3": 1.71, "volume_Å3_per_atom": 9.82, "magnetic_order": "antiferromagnetic", "kind_of_order_is_decided_in_this_method": false, "net_moment_μB_per_formula_unit": 0.0, "covalent_groups_of_non_metals_per_formula_unit": {"C5H5N": 2, "H2O": 1, "N3": 2}, "dimensions_of_bonding": 0, "is_polar": false, "nearest_neighbours_Å": {"O–H": 0.98, "C–H": 1.08, "N–N": 1.15, "C–N": 1.34, "Cu–N": 1.99}, "neighbours": {"Cu": "4 N (1 at 1.99, 1 at 2.00 and 2 at 2.01 Å) and 1 O at 2.21 Å", "C1, C4, C6 and C8": "1 H at 1.08 Å, 1 N at 1.34 Å and 1 C at 1.38 to 1.39 Å (N–C–C 122°)", "C2, C3, C5, C7, C9 and C10": "1 H at 1.08 Å and 2 C at 1.38 to 1.39 Å (C–C–C 119°)", "O": "2 H at 0.98 Å (108° apart) and 1 Cu at 2.21 Å", "N1 and N6": "1 N at 1.20 Å and 1 Cu at 2.01 Å (N–N–Cu 122 to 123°)", "N2 and N5": "2 C at 1.34 Å (119° apart) and 1 Cu at 1.99 to 2.00 Å", "N3 and N7": "2 N at 1.15 to 1.20 Å (178 to 179° apart)", "N4 and N8": "1 N at 1.15 to 1.16 Å", "H1, H2, H3, H5, H6, H7, H9, H10, H11 and H12": "1 C at 1.08 Å", "H4 and H8": "1 O at 0.98 Å, facing 1 N at 1.79 to 1.82 Å (O–H···N 173 to 177°)"}, "lowest_mixture_of_other_formulas": [{"formula": "C3H6N6", "space_group": "P2_1/c", "share_of_atoms": 0.469, "formation_energy_eV_per_atom": -0.23}, {"formula": "C", "share_of_atoms": 0.203}, {"formula": "NH4CH2O2N", "space_group": "Ibam", "share_of_atoms": 0.172, "formation_energy_eV_per_atom": -0.731, "structure_is_from": "the Materials Project"}, {"formula": "NH3", "space_group": "P2_13", "share_of_atoms": 0.125, "formation_energy_eV_per_atom": -0.365, "structure_is_from": "the Materials Project"}, {"formula": "Cu", "share_of_atoms": 0.031}], "energy_above_that_mixture_meV_per_atom": 299}, "structure": {"cell": {"a": 7.587, "b": 8.427, "c": 10.829, "alpha": 70.95, "beta": 84.2, "gamma": 73.79}, "sites": [["Cu", "2i", 0.1936, 0.2135, 0.447], ["C", "2i", 0.054, 0.6381, 0.7725], ["C", "2i", 0.0658, 0.1005, 0.1188], ["C", "2i", 0.0694, 0.753, 0.9445], ["C", "2i", 0.1367, 0.0924, 0.2344], ["C", "2i", 0.1309, 0.6204, 0.8885], ["C", "2i", 0.3002, 0.0946, 0.7217], ["C", "2i", 0.3671, 0.1008, 0.834], ["C", "2i", 0.3822, 0.3437, 0.5976], ["C", "2i", 0.4432, 0.2357, 0.8264], ["C", "2i", 0.4506, 0.3596, 0.7056], ["O", "2i", 0.2532, 0.9268, 0.5218], ["N", "2i", 0.0591, 0.711, 0.4799], ["N", "2i", 0.0775, 0.221, 0.2877], ["N", "2i", 0.0866, 0.6837, 0.3768], ["N", "2i", 0.1179, 0.6555, 0.2782], ["N", "2i", 0.3084, 0.2137, 0.6053], ["N", "2i", 0.422, 0.2534, 0.3452], ["N", "2i", 0.4299, 0.2891, 0.2285], ["N", "2i", 0.4411, 0.3235, 0.1164], ["H", "2i", 0.0957, 0.5383, 0.7252], ["H", "2i", 0.1167, -0.0082, 0.0811], ["H", "2i", 0.1247, 0.7394, 0.0371], ["H", "2i", 0.187, 0.8478, 0.5105], ["H", "2i", 0.2436, -0.018, 0.2869], ["H", "2i", 0.2363, 0.5046, 0.9353], ["H", "2i", 0.2377, -0.0067, 0.7228], ["H", "2i", 0.3688, 0.8554, 0.5668], ["H", "2i", 0.3591, 0.0003, 0.9252], ["H", "2i", 0.384, 0.4364, 0.5013], ["H", "2i", 0.4925, 0.2471, 0.9129], ["H", "2i", 0.5069, 0.4681, 0.6952]], "relaxed_in": "r²SCAN+rVV10", "before_relaxation": {"source": "a measured one from the Crystallography Open Database", "space_group": "P-1", "cell": {"a": 7.91, "b": 8.65, "c": 10.865, "alpha": 71.13, "beta": 86.69, "gamma": 74.92}, "sites": [["Cu", "2i", 0.1933, 0.2195, 0.4437], ["C", "2i", 0.0541, 0.6386, 0.7783], ["C", "2i", 0.0591, 0.1143, 0.1114], ["C", "2i", 0.0729, 0.7495, 0.9498], ["C", "2i", 0.1318, 0.1071, 0.2261], ["C", "2i", 0.1321, 0.6253, 0.895], ["C", "2i", 0.3021, 0.1088, 0.7205], ["C", "2i", 0.3703, 0.1149, 0.8304], ["C", "2i", 0.3775, 0.3501, 0.6006], ["C", "2i", 0.4437, 0.244, 0.8258], ["C", "2i", 0.4471, 0.3633, 0.7069], ["O", "2i", 0.2599, 0.9337, 0.5175], ["N", "2i", 0.0441, 0.7341, 0.482], ["N", "2i", 0.0766, 0.2281, 0.2807], ["N", "2i", 0.0771, 0.6877, 0.3893], ["N", "2i", 0.1117, 0.6457, 0.2981], ["N", "2i", 0.3055, 0.2243, 0.6041], ["N", "2i", 0.414, 0.247, 0.3516], ["N", "2i", 0.424, 0.2888, 0.2349], ["N", "2i", 0.4392, 0.3212, 0.1254], ["H", "2i", 0.0939, 0.5533, 0.7411], ["H", "2i", 0.0998, 0.027, 0.0763], ["H", "2i", 0.1219, 0.7415, 0.0281], ["H", "2i", 0.2076, 0.8623, 0.511], ["H", "2i", 0.2227, 0.0142, 0.2669], ["H", "2i", 0.2236, 0.5324, 0.9346], ["H", "2i", 0.2511, 0.0212, 0.7265], ["H", "2i", 0.36, 0.8832, 0.554], ["H", "2i", 0.3674, 0.0309, 0.9092], ["H", "2i", 0.3797, 0.4328, 0.521], ["H", "2i", 0.4893, 0.2505, 0.9005], ["H", "2i", 0.4967, 0.4523, 0.6992]]}}, "measured": ["Measured at 298 K: a = 7.910 Å, b = 8.650 Å, c = 10.865 Å, α = 71.13°, β = 86.69° and γ = 74.92° (Zeitschrift für Kristallographie - New Crystal Structures 224, 685, 2009; COD 8102556). The relaxed volume is 7.5% smaller. In the measured cell, the relaxed fractional coordinates put every atom but H within 0.22 Å of its measured place, and every H within 0.31 Å. A measured place of H is often rough, above all where it was found with X-rays, which hardly see H and put it too near the atom that it is bonded to."], "notes_on_the_results": {"notes": ["DFT reaches this structure both by itself and after a learned potential has taken the relaxation's first steps. No distortion of lower symmetry was looked for, except any that an order of spins or orbitals brings, so the crystal may be unstable against one.", "The lowest orders that were compared lie within 1 meV per magnetic atom of each other, so in this method the crystal would order only below about 10 K, if at all, unless other pairs of spins couple more strongly.", "Its volume ends 7% smaller than in the measured structure from which it began. The calculation leaves out thermal and zero-point expansion.", "The strongest bonds, judged by their lengths, form separate CuC₁₀ON₈H₁₂ groups, and the shortest contact between those is N–H at 1.79 Å. Between atoms other than H it is O–N at 2.77 Å.", "The magnetic order is undecided, since the lowest states are too close to rank with confidence.", "The gap depends on the order: in r²SCAN+rVV10 and on the same k-points, another state, with a net moment of 1.0 μB per formula unit, has a gap that is 0.05 eV narrower.", "The band gap is direct, at a point near k = (−0.25, 0.27, 0.53). The valence bands are as high at the zone-boundary point k = (0.5, 0.5, 0.5), to within 0.01 eV. The conduction bands are as low at Γ, to within 0.01 eV. Here k is in the reciprocal axes of the conventional cell."]}, "run_times": {"relaxation_and_ground_state": ["The learned potential PET-MAD, first guess at the structure, which DFT may not use (64 atoms): 26 s on 4 vCPUs (Intel Xeon).", "r²SCAN+rVV10 single point, 26 runs: from 7 s (64 atoms, 12 k-points, spin-polarised, light settings) to 49 s (128 atoms, 6 k-points, spin-polarised, light settings) on 16 vCPUs, summing to 7.6 min.", "r²SCAN+rVV10 relaxation, 5 runs (64 atoms, spin-polarised): from 56 s (18 k-points, 2 steps) to 2.6 min (75 k-points, 2 steps) on 16 vCPUs, summing to 7.8 min.", "r²SCAN+rVV10 single point with band energies, 2 runs (64 atoms, 75 k-points, spin-polarised): 3.9 min (bands at 46 k-points) and 4.3 min (bands at 94 k-points) on 16 vCPUs (Intel Xeon).", "Together these used 6.3 vCPU-hours."]}}